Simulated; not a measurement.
{"formula": "CoIrPd", "space_group": "I4mm", "property": "band gap", "method": {"name": "HSE06, without phonons or spin–orbit coupling", "program": "dft", "known_error": "In our tests HSE06 closed several narrow gaps, of up to 0.3 eV, and an optical one of 0.75 eV. A zero can also be false where the real crystal has a lower symmetry."}, "notes": ["The remaining notes are on the crystal's structure and ground state.", "r²SCAN puts the magnetic metals Cr, Fe and Co too low in energy beside many of their compounds, so one that has been made can seem unstable, most of all where that element is among its competing phases.", "The magnetic orders were compared without spin–orbit coupling, which is strong on Ir, and can change which is lowest.", "r²SCAN can give a metal moments that are too large, or that the real one lacks, and can choose the wrong order."], "values": {"band_gap_eV": 0.0}, "structure": {"cell": {"a": 2.707, "c": 11.126}, "sites": [["Co", "2a", 0, 0, 0], ["Ir", "2a", 0, 0, 0.3498], ["Pd", "2a", 0, 0, 0.6653]], "relaxed_in": "r²SCAN", "starting_structure": "a calculated one from the Alexandria database"}, "ground_state": {"method": "r²SCAN", "program": "dft", "energy_above_hull_meV_per_atom": 97, "band_gap_eV": 0.0, "band_gap_with_spin_orbit_eV": 0.0, "magnetic_order": "ferromagnetic"}, "notes_on_the_results": {"notes": ["Neither spin has a gap at the Fermi level in HSE06."]}, "run_times": {"this_property": ["HSE06 single point with band energies (3 atoms, 512 k-points, bands at 8 k-points, spin-polarised): 25 s on 16 vCPUs (Intel Xeon).", "HSE06 single point (3 atoms, 512 k-points, spin-polarised): 19 s on 16 vCPUs (Intel Xeon).", "Together these used 12 vCPU-minutes."]}}